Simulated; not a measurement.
{"property": "core-level binding energies and their shifts (XPS)", "surface": "α-cristobalite SiO₂(101) with 4.9 single silanols per nm²", "species": "F2 (fluorine), after a reaction on the surface. It is split into F (bonded to the surface's Si) and FHO (with OH from the slab, with no bond to the surface). Within the adsorbate 1 F–F bond opened. Within the slab 1 Si–O bond opened.", "structure_from": "r²SCAN+rVV10 in our DFT code relaxed it, after a search with a learned potential. That search was for the whole adsorbate and met this product on the way, so other products may lie lower, and the barrier to it wasn't calculated. In that functional it lies at -2.18 eV from the clean slab and the free adsorbate.", "series": ["Core levels of the products of the adsorption of the halogens on α-cristobalite SiO₂(101) with 4.9 single silanols per nm², changing the halogen", "Core levels of the products of the adsorption of fluorinating gases on α-cristobalite SiO₂(101) with 4.9 single silanols per nm², changing the gas", "Core levels of the products of the adsorption of F2 on hydroxylated crystalline oxides, changing the oxide", "Core levels of the products of the adsorption of F2 on hydroxylated SiO₂, changing its form and face", "Core levels of the products of the adsorption of F2 on the metals, nitrides and oxides that meet in selective deposition, changing the surface", "Core levels of the products of the adsorption of F2 on α-cristobalite SiO₂(101), changing how the surface is ended"], "slab": "The slab was cut from the bulk crystal, with two sheets of tetrahedra. Its lowest layers are held at the bulk's places, and their cut bonds are capped with H. Its top was annealed with the learned potential PET-MAD-S 1.6, and r²SCAN+rVV10 then chose among several forms. Here its cell has 64 O, 32 Si, 16 H and 2 F in all, on 1.63 nm², which makes 0.61 of the added species per nm².", "definition": "A binding energy is the energy that takes one electron out of that atom's core shell, with the other electrons relaxed and the nuclei held, as in the main line of an X-ray photoelectron spectrum (XPS). It counts from the clean face's vacuum level, with the substrate's own lines held where they are on the clean face, as spectra are aligned in practice. A measured spectrum counts from the sample's Fermi level, and so lies several eV lower, so it's the distances between the lines here, the substrate's included, that compare with one. A shift is this line less the other, so that a positive one is a higher binding energy. Its initial-state part is the change in the depth of the shell's Kohn–Sham level without a hole, and its final-state part is the rest, which is negative where the hole is better screened. Satellites, multiplets and vibrations are left out.", "method": "Plane-wave PAW DFT in VASP 6.6.1, in r²SCAN, HSE06 and PBEsol, all on that one structure, with a cutoff of 450 eV, real-space projectors, Gaussian smearing of 0.05 eV, the Γ point, and the Coulomb kernel cut off across the vacuum. The PAW files are O, Si_GW, H and F. Each energy is the difference of two self-consistent total energies, with and without the hole (ΔSCF). The hole is spherical and has no spin, and the rest of the core is frozen. The runs have no spin. The electron leaves the slab. Our own classical correction turns the thin slab, with a hole in every cell, into a thick solid with one hole. It treats the hole as a charge in a layered dielectric (after Komsa and Pasquarello, Phys. Rev. Lett. 110, 095505, 2013), whose permittivity is the slab's own answer to a field in r²SCAN. With a hole the bands' fillings are held, with few or no empty bands, so VASP's warnings of too few bands and of their order are expected. The energy is minimised until a step gains under 3 meV, or for at most 16 steps (twice, if those still gain over 30), in PBEsol from the ground state's orbitals, and then in each other functional from the last one's. That aims at the state which grows out of the ground state, though where the hole pulls an empty level down, electrons can drift into it. Charges are Bader's, from critic2, and count the hole's own. They're only a rough guide to a shift, since a hole makes its atom's basin swell, and the border between two atoms of one element moves easily. So a species' gain of Bader electrons overstates what the hole draws from the slab, most of all where its atom is bonded to the surface. A bond here is a distance within about 0.4 Å of the sum of two covalent radii.", "scale": "The calculation gives only differences, so each functional is made to match one measured line of each element, which no shift depends on: F 1s at 694.31 eV in HF gas (as given by Beach, 1985); Si 2p3/2 at 107.1 eV in SiH4 gas (our estimate from the 107.3 eV that Ozaki et al., 2016 give for Si 2p, which we take for the doublet's centre); O 1s at 539.9 eV in H2O gas (as given by Ozaki et al., 2016).", "known_errors": "Our lab check was on OH, water and small molecules on oxides, half of them on TiO₂. r²SCAN missed 14 measured shifts between two lines of one element in one sample by 0.30 eV on average, or 11% of their mean size (HSE06 by 0.31 eV and PBEsol by 0.29 eV), and by 1.1 at most, and had the right sign in 14 of the 14 of 0.2 eV or more. It missed 4 distances between lines of unlike elements by 0.34 eV on average, or 0.16% (HSE06 by 0.26 eV and PBEsol by 0.53 eV), and by 0.5 at most. That met our own marks. It had no case like this one, with such a species on this sort of substrate, so these values' errors may be larger. On the molecules by which we chose the PAW files, r²SCAN's shifts differed on average from those of all-electron PySCF, whose whole core relaxes, by 0.03 eV for F (3%; 8 molecules; 0.01 eV in the final-state part alone), 0.18 eV for Si (7%; 6 molecules; 0.11 eV in the final-state part alone) and 0.03 eV for O (2%; 8 molecules; 0.05 eV in the final-state part alone). In tests on a few insulators and semiconductors, a line moved by 0.03 eV on average and 0.16 at most with the holes twice as far apart, at the same coverage (21 holes, in PBEsol); by 0.03 eV on average and 0.10 at most with a thicker slab (9 holes, in PBEsol); by 0.01 eV on average and 0.08 at most with a finer k-mesh (15 holes, in PBEsol); by 0.03 eV on average and 0.13 at most with a cutoff of 600 eV and exact projectors (9 holes, in r²SCAN). Between our thin slabs of one compound, the distance of the substrate's own lines from each other varies by up to about 0.4 eV (0.7 in SrTiO₃). No shift of a surface species from a free molecule was checked against measurements, and such a one also has the error of the face's vacuum level. The lines are for this coverage, and include the field of the species in the other cells. In three PBEsol tests outside metals, a quarter of the coverage moved a line by 0.14 to 0.37 eV, or 14 to 27% of the species' change to the vacuum level. A line also depends on its structure: bonds 0.02 Å shorter moved one molecule's Hf 4f by 0.22 eV.", "substrate": {"about": "Its own lines are of a hole on one atom near the clean slab's middle, which is only 4 Å under its outermost atoms, moved by their initial-state shifts to the mean of that element's atoms there.", "binding_energy_eV": {"Si 2p3/2": {"r²SCAN": 108.64, "HSE06": 108.69, "PBEsol": 108.4}, "O 1s": {"r²SCAN": 537.97, "HSE06": 537.95, "PBEsol": 537.94}}, "electronic_permittivity_in_the_slab's_middle_in_r²SCAN": 2.2, "change_of_the_vacuum_level_from_the_clean_face's_in_r²SCAN_eV": 0.28}, "lines": [{"line": "F 1s", "atom": "F1", "which_is": "F, bonded to Si of the surface", "atoms_like_it_with_itself": 1, "bond_lengths_ang": {"surface Si": [1.57]}, "height_over_the_clean_face's_outermost_heavy_atom_ang": 0.0, "binding_energy_eV": {"r²SCAN": 692.44, "HSE06": 692.4, "PBEsol": 692.36}, "shifts": [{"from": "free F2's F bonded to F", "eV": {"r²SCAN": -4.31, "HSE06": -4.34, "PBEsol": -4.48}, "initial-state_part_in_r²SCAN_eV": -2.87, "final-state_part_in_r²SCAN_eV": -1.44}], "in_r²SCAN": {"bader_charge_without_and_with_the_hole_e": [-0.84, 0.0], "species'_gain_of_bader_electrons_with_the_hole": 0.15, "correction_for_the_hole's_images_already_included_eV": 2.01}}, {"line": "F 1s", "atom": "F2", "which_is": "F, bonded to O of the surface", "atoms_like_it_with_itself": 1, "bond_lengths_ang": {"surface O": [1.43]}, "height_over_the_clean_face's_outermost_heavy_atom_ang": 2.2, "binding_energy_eV": {"r²SCAN": null, "HSE06": null, "PBEsol": null}}, {"line": "Si 2p3/2", "atom": "Si3", "which_is": "surface Si bonded to 3 O, and to F of the species", "atoms_like_it_with_itself": 1, "bond_lengths_ang": {"O": [1.61, 1.61, 1.62], "species F": [1.57]}, "height_over_the_clean_face's_outermost_heavy_atom_ang": -1.4, "binding_energy_eV": {"r²SCAN": 109.07, "HSE06": 109.13, "PBEsol": 108.81}, "shifts": [{"from": "the substrate's own line", "eV": {"r²SCAN": 0.42, "HSE06": 0.44, "PBEsol": 0.41}, "initial-state_part_in_r²SCAN_eV": 0.17, "final-state_part_in_r²SCAN_eV": 0.25}], "in_r²SCAN": {"bader_charge_without_and_with_the_hole_e": [3.24, 3.54], "correction_for_the_hole's_images_already_included_eV": 1.92}}, {"line": "O 1s", "atom": "O4", "which_is": "surface O bonded to H, and to F of the species", "atoms_like_it_with_itself": 1, "bond_lengths_ang": {"H": [0.99], "species F": [1.43]}, "hydrogen_bonds": ["accepted from O, 1.88 Å from the H", "donated to O, 1.76 Å from the H"], "height_over_the_clean_face's_outermost_heavy_atom_ang": 1.0, "rerun": "So r²SCAN and HSE06 were run again from r²SCAN's own ground state, which stops sooner, with less of that transfer, and those are the values here. Where a transfer is real, the first value may be the better one. PBEsol's correction for the images takes the new dipole too. At first r²SCAN gave 540.30 eV.", "doubt": "Its energy was slow to settle, probably as electrons drifted into a level that the hole pulls down. So every functional's value may include some or all of that transfer, and a measured line may be split, or lie higher. ", "binding_energy_eV": {"r²SCAN": 540.74, "HSE06": 540.85, "PBEsol": 540.62}, "shifts": [{"from": "the substrate's own line", "eV": {"r²SCAN": 2.77, "HSE06": 2.9, "PBEsol": 2.68}, "initial-state_part_in_r²SCAN_eV": 2.09, "final-state_part_in_r²SCAN_eV": 0.68}], "in_r²SCAN": {"bader_charge_without_and_with_the_hole_e": [-0.49, -0.32], "correction_for_the_hole's_images_already_included_eV": 2.11}}], "agreement_of_the_functionals": {"shifts_whose_sign_they_agree_on": 3, "shifts_whose_sign_they_disagree_on": 0, "their_mean_span": "0.14 eV, or 6% of the shifts' mean size"}, "clean_face's_top_atoms'_binding_energies_in_r²SCAN_eV": ["O bonded to H and Si, 0.3 Å deep: 538.52", "Si bonded to 4 O, 1.4 Å deep: 108.74", "O bonded to 2 Si, 1.3 Å deep: 538.13", "Si bonded to 4 O, 1.8 Å deep: 108.64", "O bonded to 2 Si, 1.9 Å deep: 538.04", "Si bonded to 4 O, 2.3 Å deep: 108.73", "O bonded to 2 Si, 2.9 Å deep: 537.98", "Si bonded to 4 O, 2.9 Å deep: 108.63"], "structure": {"about": "In Å, with z along the outward normal. The atoms with lines are numbered, and the rest of the species and the slab's nearest atoms follow.", "cell_ang": [[12.857, 0.0, 0.0], [-2.052, 12.692, 0.0], [0.0, 0.0, 21.0]], "atoms": ["F1 0.00 0.00 0.00", "F2 -1.37 -1.97 2.18", "Si3 0.16 0.66 -1.42", "O4 -2.00 -2.34 0.95", "H -1.21 -2.71 0.49", "O -1.20 1.45 -1.76", "O 1.41 1.66 -1.35", "O 0.35 -0.51 -2.52", "H -3.01 -0.89 0.30", "O 0.11 -3.56 -0.30", "O -3.52 -0.36 -0.34", "O -2.86 -2.43 -1.86", "Si -2.36 1.43 -2.89", "Si 1.36 -1.72 -2.88", "Si 2.48 2.42 -2.30", "H 1.00 -3.38 0.05", "O 2.54 -1.70 -1.77", "O 1.97 2.18 -3.82", "Si -3.70 -1.04 -1.79"]}, "run_times": ["the ground state of a slab in VASP, in PBEsol and then r²SCAN and then HSE06, with its answer to a field (114 atoms): 1,899 s on 16 vCPUs (AMD EPYC).", "a core hole of a slab in VASP, in PBEsol and then r²SCAN and then HSE06, 4 runs (114 atoms): 499 to 1,533 s each on 16 vCPUs (AMD EPYC).", "a core hole of a slab in VASP, in r²SCAN and then HSE06 (114 atoms): 1,640 s on 16 vCPUs (AMD EPYC)."]}